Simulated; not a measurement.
{"molecule": "Pd(CO)2", "what": "How dicarbonylpalladium ionises, takes up an electron and breaks into ions, in the gas", "formula": "C2O2Pd", "ligands": {"CO": "carbonyl"}, "about": "Each species is calculated as one molecule in vacuum, in its lowest form found. Molecules are chosen to fill series, and some have never been made.", "series": ["The ions of M(CO)2, in the gas", "The ions of Pd(CO)ₙ, in the gas", "Ions by the loss of CO from M(CO)2, in the gas", "Ions by the loss of CO from Pd(CO)ₙ, in the gas"], "method": {"program": "PySCF 2.15.1, with density fitting. Our own code converges most of its orbitals, by direct minimisation, moves the atoms, and does some of its sums in a faster order.", "structures": "Relaxed in ωB97X-D3(BJ) and def2-TZVP (def2-SVP on C and H past 12 atoms), with core potentials beyond Kr, and with diffuse s and p functions for an anion. Differences of its forces gave the harmonic vibrations. Hirshfeld's charges and spins rest on spherical, spin-restricted Hartree–Fock atoms in their ground configurations, with fractional fillings.", "search": "A neutral's shapes, conformers and spins were searched with the learned potential OrbMol-v2, and then with DFT. Each ion was relaxed in its likely spins, first in def2-SVP, from the neutral's structure, from forms that the potential proposed and, with up to 8 atoms, from stretched and bent ones. It's the lowest form that any start reached, even if its bonds changed. Other isomers weren't searched for, and may lie lower.", "energies": "Differences of single points on those structures, with all electrons and scalar relativity (X2C), in x2c-TZVPPall with diffuse s, p and d functions (on H, x2c-TZVPall with a diffuse s). Each electronic state is the lowest found in ωB97X-D3(BJ), and the other methods start from it. Open shells are unrestricted, and so is a singlet where that was found to lower it. The main method is ωB97M-V, whose VV10 term is added after convergence, and B2GP-PLYP is a double hybrid. Each species has the spin that is lowest in ωB97M-V, unless all three other functionals put another lower. PBE0, and r²SCAN more so, tend to spread a hole or an extra electron too widely, which makes such ions too stable. An anion counts only if it holds its electron, in ωB97M-V and at its own structure, since the energy of one that doesn't depends on the basis.", "CCSD(T)": "On BHandHLYP's determinant of the same state, in x2c-QZVPPall with diffuse s to f functions (on H, x2c-TZVPPall with diffuse s and p). The empty orbitals are cut to the natural ones with fillings over about 10⁻⁴, and MP2 adds the rest. The valence is correlated, with the outer core of groups 1 to 12 and the filled d shell of groups 13 and 14. It isn't extrapolated to a complete basis.", "shared_terms": "Every method's value includes the same spin–orbit shift, from two-component X2C with Boettger's screening, in a split-valence basis, with 30% exact and 70% non-collinear Slater exchange, whose spin part is scaled where a transition metal's spin would otherwise change. In tests that scaling itself lowered a state by up to 0.14 eV (2% of an ionisation energy), and which states had it isn't recorded. The shift can also miss much of a degenerate level's lowering, which matters most in small radicals of heavy metals. Adiabatic values and thresholds are for 0 K, with the same unscaled zero-point energies. Vertical ones have none. An affinity is positive where the anion lies below the neutral.", "neutrals_whose_search_was_refined_in_PBE0-D3(BJ)_in_dft": ["Pd(CO)2", "Pd(CO)", "CO"]}, "checks_against_measurements": ["On 24 measured vertical ionisation energies of transition metals' compounds (d⁰ and d¹⁰ halides and oxides, metallocenes and two carbonyls), ωB97M-V is off by a mean of 0.22 eV (2.3%), which passes the limit of 5% that was set beforehand, as do its trends. It had no case like this one, so this counts as unchecked.", "On 23 measured adiabatic ionisation energies of transition metals' compounds (small oxides, carbonyls, Cp compounds and three monofluorides), ωB97M-V is off by a mean of 0.22 eV (2.9%), which passes the limit of 5% that was set beforehand, as do its trends. It had no case like this one, so this counts as unchecked.", "On 36 measured adiabatic electron affinities of transition metals' compounds (mostly oxides and carbonyls, with only two halides), ωB97M-V is off by a mean of 0.20 eV (9.8%), which passes the limit of 12% that was set beforehand, as do its trends. It had no case like this one, so this counts as unchecked.", "On 14 measured vertical detachment energies (two thirds of them of metal halides' closed-shell anions), ωB97M-V is off by a mean of 0.13 eV (2.7%), but that is too few to judge. It gave no value for 1 more. Its mean signed error is -2.0%, and its largest is 0.22 eV. Its differences between related molecules are 17% off, and 5 of the 5 that are clearly not zero have the right sign. The other methods' mean errors are PBE0-D3(BJ) 11.1% on 14, r²SCAN-D4 15.0% on 14, B2GP-PLYP-D3(BJ) 5.4% on 14, CCSD(T) 1.2% on 14.", "On 16 measured thresholds of dissociative ionisation (of halomethanes, three hydrides and three carbonyls), ωB97M-V is off by a mean of 0.25 eV (2.1%), which passes the limit of 3% that was set beforehand, as do its trends. It had no case like this one, so this counts as unchecked.", "Vertical affinities and the other thresholds have no check of their own."], "check_of_the_search": "120 of these molecules, of up to 25 atoms, were drawn at random and calculated again from other starts, with twice the search. Of 63 main-group ones, 59 kept their ionisation energies and adiabatic affinity within 0.05 eV (about 0.5% of an ionisation energy), and in 1 a value changed by over 0.2 eV or only one search found the ion. Of 57 with a transition metal, 54 kept their ionisation energies and adiabatic affinity within 0.05 eV (about 0.5% of an ionisation energy), and in none a value changed by over 0.2 eV or only one search found the ion.", "check_in_a_second_code": "Psi4 1.11 repeated ωB97M-V's single points for 56 small molecules drawn at random, from its own first guess and with no search for the electronic state. Of 99 adiabatic ionisation energies and affinities, 88 agree within 0.02 eV (about 0.2% of an ionisation energy, or 1% of an affinity), and 9 differ by over 0.1 eV. In 8 of those Psi4's total energies are the higher, as they would be if it stopped in a higher state. The median difference is 0.3 meV. ", "doubts": ["Some of these results are doubtful; see the notes after them."], "ionisation": {"vertical_ionisation_energy": {"eV": {"ωB97M-V": 8.41, "PBE0-D3(BJ)": 8.55, "r²SCAN-D4": 8.76, "B2GP-PLYP-D3(BJ)": 8.75, "CCSD(T)": 8.61}, "agreement": "They agree on its sign, and span 0.35 eV (4% of ωB97M-V's).", "of_which_eV": {"spin–orbit": -0.01}}, "adiabatic_ionisation_energy": {"eV": {"ωB97M-V": 8.2, "PBE0-D3(BJ)": 8.42, "r²SCAN-D4": 8.71, "B2GP-PLYP-D3(BJ)": 8.63, "CCSD(T)": 8.47}, "agreement": "They agree on its sign, and span 0.51 eV (6% of ωB97M-V's).", "of_which_eV": {"zero-point": 0.03, "spin–orbit": -0.01}}, "the_ion's_relaxation_from_the_neutral's_structure_in_ωB97M-V_eV": -0.24, "the_orbital_that_is_emptied_in_ωB97M-V": {"percent_on": {"Pd 4d": 64, "Pd 5s": 12, "C 2p": 9, "C 2s": 8, "beyond the free atoms' filled and partly filled shells": 6}, "rms_radius_Å": 1.4, "without_that_electron_it_is_a": "doublet"}}, "attachment": {"vertical_electron_affinity": {"eV": {"ωB97M-V": 0.21, "PBE0-D3(BJ)": 0.47, "r²SCAN-D4": 0.61, "B2GP-PLYP-D3(BJ)": 0.3, "CCSD(T)": 0.24}, "agreement": "They agree on its sign, and span 0.40 eV (190% of ωB97M-V's).", "of_which_eV": {"spin–orbit": 0.01}}, "adiabatic_electron_affinity": {"eV": {"ωB97M-V": 0.35, "PBE0-D3(BJ)": 0.65, "r²SCAN-D4": 0.83, "B2GP-PLYP-D3(BJ)": 0.48, "CCSD(T)": 0.45}, "agreement": "They agree on its sign, and span 0.48 eV (137% of ωB97M-V's).", "of_which_eV": {"zero-point": 0.01, "spin–orbit": 0.02}}, "anion's_vertical_detachment_energy": {"eV": {"ωB97M-V": 0.52, "PBE0-D3(BJ)": 0.78, "r²SCAN-D4": 0.9, "B2GP-PLYP-D3(BJ)": 0.57, "CCSD(T)": 0.52}, "agreement": "They agree on its sign, and span 0.38 eV (73% of ωB97M-V's).", "of_which_eV": {"spin–orbit": 0.02}}, "the_ion's_relaxation_from_the_neutral's_structure_in_ωB97M-V_eV": -0.12, "the_extra_electron's_orbital_in_the_relaxed_anion_in_ωB97M-V": {"percent_on": {"C 2p": 64, "O 2p": 21, "beyond the free atoms' filled and partly filled shells": 15}, "rms_radius_Å": 2.6, "without_that_electron_it_is_a": "singlet"}}, "breaking": {"a_threshold_is": "The least energy that an electron has to bring, for two parts at rest in their lowest forms. An ion can appear later than that, since no barrier or rate of breaking is calculated, and attachment happens only at the molecule's resonances, which aren't calculated either. A negative threshold means that the step gives out energy. To break a bond into neutrals or an ion pair, an electron usually has to excite the molecule first, which can take several eV more than the energy given. Only the breaks that are listed were calculated, and another, such as one within a ligand or the loss of H2 or HX, may need less.", "breaks": [{"parts": [{"species": "Pd(CO)", "name": "carbonylpalladium", "spins": {"Pd(CO)": "singlet", "Pd(CO)⁺": "doublet", "Pd(CO)⁻": "doublet"}, "in_ωB97M-V_eV": {"adiabatic ionisation energy": 8.34, "adiabatic electron affinity": 0.26}}, {"species": "CO", "name": "carbon monoxide", "spins": {"CO": "singlet", "CO⁺": "doublet"}, "in_ωB97M-V_eV": {"adiabatic ionisation energy": 14.21}, "notes": ["No form of CO⁻ was found that holds its electron and lies less than 1 eV above CO, in ωB97X-D3(BJ) and without zero-point energy."]}], "thresholds": [{"bond dissociation energy at 0 K": "Pd(CO)2 → Pd(CO) + CO", "eV": {"ωB97M-V": 1.26, "PBE0-D3(BJ)": 1.5, "r²SCAN-D4": 1.67, "B2GP-PLYP-D3(BJ)": 1.52, "CCSD(T)": 1.42}, "agreement": "They agree on its sign, and span 0.41 eV (33% of ωB97M-V's).", "of_which_eV": {"zero-point": -0.06, "spin–orbit": 0.0}}, {"dissociative ionisation": "e⁻ + Pd(CO)2 → Pd(CO)⁺ + CO + 2 e⁻", "eV": {"ωB97M-V": 9.6, "PBE0-D3(BJ)": 10.02, "r²SCAN-D4": 10.43, "B2GP-PLYP-D3(BJ)": 10.21, "CCSD(T)": 10.0}, "agreement": "They agree on its sign, and span 0.83 eV (9% of ωB97M-V's).", "of_which_eV": {"zero-point": -0.05, "spin–orbit": -0.02}, "dissociation_energy_of_Pd(CO)2⁺_into_these_in_ωB97M-V_eV": 1.4}, {"dissociative ionisation": "e⁻ + Pd(CO)2 → Pd(CO) + CO⁺ + 2 e⁻", "eV": {"ωB97M-V": 15.47, "PBE0-D3(BJ)": 15.48, "r²SCAN-D4": 15.5, "B2GP-PLYP-D3(BJ)": 15.54, "CCSD(T)": 15.42}, "agreement": "They agree on its sign, and span 0.12 eV (1% of ωB97M-V's).", "of_which_eV": {"zero-point": -0.05, "spin–orbit": 0.0}, "dissociation_energy_of_Pd(CO)2⁺_into_these_in_ωB97M-V_eV": 7.27}, {"dissociative attachment": "e⁻ + Pd(CO)2 → Pd(CO)⁻ + CO", "eV": {"ωB97M-V": 1.0, "PBE0-D3(BJ)": 0.97, "r²SCAN-D4": 0.97, "B2GP-PLYP-D3(BJ)": 0.98, "CCSD(T)": 0.86}, "agreement": "They agree on its sign, and span 0.14 eV (14% of ωB97M-V's).", "of_which_eV": {"zero-point": -0.08, "spin–orbit": 0.0}, "dissociation_energy_of_Pd(CO)2⁻_into_these_in_ωB97M-V_eV": 1.35}, {"ion pair": "e⁻ + Pd(CO)2 → Pd(CO)⁻ + CO⁺ + e⁻", "eV": {"ωB97M-V": 15.21, "PBE0-D3(BJ)": 14.95, "r²SCAN-D4": 14.81, "B2GP-PLYP-D3(BJ)": 15.01, "CCSD(T)": 14.85}, "agreement": "They agree on its sign, and span 0.40 eV (3% of ωB97M-V's).", "of_which_eV": {"zero-point": -0.07, "spin–orbit": 0.0}}]}], "notes": ["In ωB97M-V the lowest dissociative ionisation here is e⁻ + Pd(CO)2 → Pd(CO)⁺ + CO + 2 e⁻, at 9.60 eV. It's the lowest in the other methods too."]}, "structures": [{"species": "Pd(CO)2", "spin": "singlet", "in_ωB97X-D3(BJ)": {"parts": [{"part": "Pd", "count": 1, "Hirshfeld_charge_e": 0.17}, {"part": "CO", "count": 2, "distances_Å": {"Pd–C": 1.946}, "Hirshfeld_charge_e": -0.09}], "angles_degrees": {"C–Pd–C": [166]}, "zero_point_energy_eV": 0.393, "harmonic_wavenumbers_cm⁻¹": "22 265 266 297 312 368 396 2168 2240", "atoms_Å": "Pd 0.000 0.000 0.000; C -1.733 0.258 0.848; O -2.758 0.375 1.309; C 1.503 -0.571 -1.097; O 2.345 -0.930 -1.759"}}, {"species": "Pd(CO)2⁺", "spin": "doublet", "⟨S²⟩_in_ωB97M-V": 0.75, "starts_relaxed": {"by the learned potential": 16, "by DFT": 4}, "in_ωB97X-D3(BJ)": {"parts": [{"part": "Pd", "count": 1, "Hirshfeld_charge_e": 0.67, "Hirshfeld_spin": 0.9}, {"part": "CO", "count": 2, "distances_Å": {"Pd–C": 2.047}, "Hirshfeld_charge_e": 0.16, "Hirshfeld_spin": 0.05}], "angles_degrees": {"C–Pd–C": [180]}, "zero_point_energy_eV": 0.422, "harmonic_wavenumbers_cm⁻¹": "69 73 282 286 306 316 400 403 2325 2350", "atoms_Å": "Pd 0.000 0.000 0.000; C -1.713 0.452 1.025; O -2.645 0.698 1.585; C 1.713 -0.452 -1.025; O 2.645 -0.698 -1.585"}}, {"species": "Pd(CO)2⁻", "spin": "doublet", "⟨S²⟩_in_ωB97M-V": 0.77, "starts_relaxed": {"by the learned potential": 12, "by DFT": 4}, "in_ωB97X-D3(BJ)": {"parts": [{"part": "Pd", "count": 1, "Hirshfeld_charge_e": 0.03, "Hirshfeld_spin": 0.1}, {"part": "CO", "count": 2, "distances_Å": {"Pd–C": 1.904}, "Hirshfeld_charge_e": -0.52, "Hirshfeld_spin": 0.45}], "angles_degrees": {"C–Pd–C": [180]}, "zero_point_energy_eV": 0.379, "harmonic_wavenumbers_cm⁻¹": "49 52 292 332 334 362 363 438 1924 1976", "atoms_Å": "Pd 0.000 0.000 0.000; C -1.630 0.301 0.937; O -2.627 0.485 1.509; C 1.632 -0.301 -0.937; O 2.629 -0.485 -1.509"}}], "notes_on_the_results": {"doubts": ["ωB97M-V is 0.40 eV from CCSD(T) for e⁻ + Pd(CO)2 → Pd(CO)⁺ + CO + 2 e⁻ (and over 0.35 eV for 1 more threshold), so the main value is unsure."]}, "run_times": ["ωB97X-D3(BJ) relaxations of a neutral species, with its vibrations, and its single points in four functionals and with spin–orbit coupling, and its ions at that structure, its Hartree–Fock orbitals and its dipole in small fields, in PySCF, 3 runs (2 to 5 atoms): 21 to 472 s each on 4 vCPUs (AMD EPYC).", "CCSD(T) in a quadruple-zeta basis, in PySCF, 6 runs (5 atoms): 121 to 694 s each on 16 vCPUs (AMD EPYC, Intel Xeon).", "search over the ions' shapes, conformers and spins, with the learned potential OrbMol-v2, 2 runs (3 to 5 atoms): 21 to 24 s each on 4 vCPUs (AMD EPYC, Intel Xeon).", "ωB97X-D3(BJ) relaxations of a cation, with its vibrations, and its single points in four functionals and with spin–orbit coupling, in PySCF, 3 runs (2 to 5 atoms): 26 to 289 s each on 4 vCPUs (AMD EPYC, Intel Xeon).", "ωB97X-D3(BJ) relaxations of an anion, with its vibrations, and its single points in four functionals and with spin–orbit coupling, in PySCF, 2 runs (3 to 5 atoms): 246 to 609 s each on 4 vCPUs (AMD EPYC).", "CCSD(T) in a quadruple-zeta basis, in PySCF, 6 runs (3 atoms): 54 to 241 s each on 8 vCPUs (AMD EPYC).", "CCSD(T) in a quadruple-zeta basis, in PySCF, 2 runs (2 atoms): 7 to 11 s each on 4 vCPUs (AMD EPYC).", "ωB97X-D3(BJ) relaxations of an anion, in PySCF (2 atoms): 14 s on 4 vCPUs (AMD EPYC)."]}